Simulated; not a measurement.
{"formula": "Sr3In2O6", "space_group": "I4/mmm", "property": "large polarons", "method": {"name": "r²SCAN, by Fröhlich's model and Feynman's solution of it, from the band masses, the Born charges and the vibrations at Γ", "program": "dft", "known_error": "In our tests on six simple semiconductors and halides, the electrons' coupling lay within 20% of the value that follows from measurements in five (listed by Devreese, arXiv:cond-mat/0004497) and was half of it in CuCl (whose measured phonon we took from memory), and holes, edges of d or f bands and compounds of Pb, Bi or Po weren't tested."}, "notes": ["Spin–orbit coupling is left out. Where an edge is made of the levels of In, other than s levels, it can change that carrier's mass severalfold, and the other values change with the mass.", "Masses are in electron masses, at the polar phonons' energy from each band edge, and α is the Fröhlich coupling. The model leaves out short-range forces, which can trap a carrier whatever its α.", "Here k is in the reciprocal vectors of the cell that is given.", "The remaining notes are on the crystal's structure and ground state.", "The gap of an oxide of Zn, Cd, In or tetravalent Sn in r²SCAN is often half the real one."], "caution": "Some of these results are doubtful; see the notes after them.", "values": {"electron_frohlich_coupling": null, "electron_polaron_binding_meV": null, "electron_polaron_mass_m_e": null, "hole_frohlich_coupling": null, "hole_polaron_binding_meV": null, "hole_polaron_mass_m_e": null, "mean_longitudinal_polar_phonon_meV": null}, "structure": {"cell": {"a": 4.12, "c": 20.378}, "sites": [["Sr", "2a", 0, 0, 0], ["Sr", "4e", 0, 0, 0.1828], ["In", "4e", 0, 0, 0.3997], ["O", "4e", 0, 0, 0.2984], ["O", "8g", 0, 0.5, 0.0806]], "relaxed_in": "r²SCAN", "starting_structure": "a calculated one from the Open Quantum Materials Database"}, "ground_state": {"method": "r²SCAN", "program": "dft", "energy_above_hull_meV_per_atom": 81, "magnetic_order": "none"}, "notes_on_the_results": {"notes": ["A vibration at Γ is imaginary, at 50i cm⁻¹, so the crystal would distort. That vibration's kinetic energy is 57% O and 41% Sr.", "ε∞ is 3.91. What follows is for the undistorted crystal, and leaves out any vibration that stays imaginary with the long wave's own field. By the others, 1/ε∞ − 1/ε₀, as a mean over directions, is 0.304, which is over 1/ε∞, as it can be only in an unstable crystal. The longitudinal polar modes that screen most lie between 4 and 84 meV. One mean stands for them only roughly. Of all this, only ε∞ counts as a value.", "Electrons, at Γ: the conductivity mass is 0.33, and α uses ⟨√m⟩² = 0.35. Summed over the polar modes, α is 5.57, and with a mean phonon of 21 meV the length √(ħ/2mω) is 23.0 Å. The polaron is bound by 128 meV, and its mass is 1.7. The polaron's binding and mass are unsure, since so strongly coupled a carrier may well trap itself and hop, which a large polaron's model doesn't describe. None of these numbers for the electrons counts as a value, since the crystal would distort.", "Holes, at the zone-boundary point k = (0.5, 0.5, 0.5): the conductivity mass is 0.94, and α uses ⟨√m⟩² = 1.2. Summed over the polar modes, α is 11.00, and with a mean phonon of 19 meV the length √(ħ/2mω) is 12.8 Å. The polaron is bound by 306 meV, and its mass is 1200. With the band's anisotropy, the coupling is taken to add to the polaron's mass as α = 16.54 would in a round band. By direction and band, the masses run from about 0.58 to 10 or more, so one mass stands for them only roughly. The polaron's binding and mass are unsure, since so strongly coupled a carrier may well trap itself and hop, which a large polaron's model doesn't describe. None of these numbers for the holes counts as a value, since the crystal would distort.", "With so narrow a calculated gap, ε∞ and a light band's mass can be far off, and the polarons' values with them."]}, "run_times": {"this_property": ["r²SCAN DFPT Γ-point phonons, permittivity and Born charges with their ground state (11 atoms, 100 k-points, further k-points of its own for the field's response): 49 s on 4 vCPUs (AMD EPYC 9R45).", "r²SCAN single point with band energies, 2 runs (11 atoms, 64 k-points, bands at 49 k-points): 7 to 8 s each on 4 vCPUs (AMD EPYC 9R45).", "Together these used 4.3 vCPU-minutes."]}}